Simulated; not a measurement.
{"formula": "K2SrAcO4", "space_group": "P2/m", "property": "magnetic ground state among collinear orders", "method": {"name": "r²SCAN", "program": "dft", "known_error": "On oxides and halides that come out as metals without a U in our tests, it told rightly whether a magnet has a net moment or is an antiferromagnet in 25 of 44, and gave moments to 32 of 38 that have no magnetic order."}, "notes": ["The moments are spins alone, and a site's is that within a sphere whose radius is about 0.4 of its atom's shortest bond.", "A label such as O1 counts that element's sites, in the structure's order.", "The values with spin–orbit coupling rest on a further run, with no atom moved and the spins started along c. All the others leave it out.", "r²SCAN can give a metal moments that are too large, or that the real one lacks, and can choose the wrong order."], "caution": "Some of these results are doubtful; see the notes after them.", "values": {"magnetic_order": "ferromagnetic", "kind_of_order_is_decided_in_this_method": false, "net_moment_μB_per_formula_unit": 1.0, "magnetisation_T": 0.076, "site_moments_μB": {"Ac": 0.07, "O1": 0.37, "O2": 0.09}, "spin_polarisation_at_fermi_level_percent": -96, "whole_band_gap_of_the_insulating_spin_eV": 4.08, "with_spin_orbit": {"sizes_of_spin_moments_μB": {"O": {"from": 0.04, "to": 0.34}}, "net_spin_moment_μB_per_formula_unit": 0.76}, "without_it_on_the_same_k_points": {"sizes_of_spin_moments_μB": {"O": {"from": 0.09, "to": 0.37}}, "net_spin_moment_μB_per_formula_unit": 1.0}, "list_of_orders": [{"order": "parallel spins", "energy_meV_per_magnetic_atom": 0}, {"order": "spins opposed in none of the O1–O1 pairs at 3.48 Å, all at 3.82 Å and none at 4.24 Å", "energy_meV_per_magnetic_atom": 1.0}, {"order": "spins opposed in all of the O1–O1 pairs at 3.48 Å, none at 3.82 Å and all at 4.24 Å", "energy_meV_per_magnetic_atom": 1.3}, {"order": "spins opposed in none of the O1–O1 pairs at 3.48 Å, none at 3.82 Å and all at 4.24 Å", "energy_meV_per_magnetic_atom": 1.3}]}, "structure": {"cell": {"a": 6.426, "b": 3.817, "c": 6.577, "beta": 107.89}, "sites": [["K", "1a", 0, 0, 0], ["K", "1e", 0.5, 0.5, 0], ["Sr", "1f", 0, 0.5, 0.5], ["Ac", "1g", 0.5, 0, 0.5], ["O", "2m", 0.2481, 0, 0.7035], ["O", "2n", 0.27, 0.5, 0.2958]], "relaxed_in": "r²SCAN", "starting_structure": "a calculated one from the Alexandria database"}, "ground_state": {"method": "r²SCAN", "program": "dft", "energy_above_hull_meV_per_atom": 70}, "notes_on_the_results": {"notes": ["By their coarse meshes of k-points, the list's energies can be several meV off.", "The polarisation is averaged over about 0.1 eV, and is negative since it favours the minority spin.", "The magnetic order is undecided, since the lowest states are too close to rank with confidence. One of them has opposed spins and no net moment, and the values are for another.", "This is the lowest state found from 17 collinear starts. The list's distances and energies, per magnetic atom, are from rougher runs with fewer k-points, on the structure relaxed from parallel spins. With the full k-points, and relaxed only where that promised a gain, the best other state (spins opposed in all of the pairs at 3.48 Å, none at 3.82 Å and all at 4.24 Å) lies 1.0 meV per magnetic atom higher. The list leaves out further states, from +1.3 up. The atoms that count as magnetic here are half of the O.", "It is a half-metal, with its gap in the majority spin. The crystal's carriers and moments are those of holes in its anions' p bands. A functional without exact exchange spreads such holes too far, and so can a hybrid on the same symmetric structure. A real crystal would probably trap them, on single anions or in bonds between two, and not be a magnetic metal."]}}